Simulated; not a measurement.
{"formula": "CsNi2F6", "space_group": "Fd-3m", "property": "relaxed structure and formation energy", "method": {"name": "r²SCAN+U (U = 2.4 eV on Ni)", "program": "dft", "known_error": "On oxides and halides with a U in our tests, it missed measured formation enthalpies by 0.03 eV per atom and volumes by 1% on average. Its competing phases and elements may have used any of our builds. Put on one zero, their energies agreed within 0.13 meV per atom in nine of ten, but about one magnetic run in fifty ended in another state."}, "notes": ["A learned potential took the relaxation's first steps, and DFT finished it. No distortion of lower symmetry was looked for, except any that an order of spins or orbitals brings, so the crystal may be unstable against one.", "The hull is built from a list of measured and predicted phases of these elements, in the same method. Most of those were relaxed by a learned potential and then loosely by DFT, which in a few left the potential's cell as it was.", "The energies of the metals with a U, and of O₂, F₂ and Cl₂, each have a shift that is fitted to measured formation enthalpies.", "In our tests on fluorides of Cr and Co, the method favoured the metal's higher valence by about 0.2 eV per metal atom, which bears on the energy above the hull.", "The states at the Fermi level are averaged over about 0.1 eV.", "The formation energy is relative to bcc Cs, Ni's fitted energy and F₂'s fitted energy.", "The relaxed crystal is itself among the listed phases, one from the Materials Project.", "r²SCAN+U can choose the wrong magnetic order, or give one to a crystal that really has none."], "caution": "Some of these results are doubtful; see the notes after them.", "values": {"formation_energy_eV_per_atom": -2.367, "energy_above_hull_meV_per_atom": 0, "band_gap_eV": 0.0, "states_at_fermi_level_per_eV_per_atom": 0.16, "unenhanced_sommerfeld_coefficient_mJ_per_K2_per_mol_of_atoms": 0.38, "density_g_per_cm3": 4.62, "volume_Å3_per_atom": 14.55, "magnetic_order": "ferromagnetic", "kind_of_order_is_decided_in_this_method": true, "net_moment_μB_per_formula_unit": 3.0, "dimensions_of_bonding": 3, "is_polar": false, "nearest_neighbours_Å": {"Ni–F": 1.92, "Cs–F": 3.12}, "neighbours": {"Cs": "18 F (6 at 3.12 and 12 at 3.64 Å)", "Ni": "6 F at 1.92 Å [NiF₆ octahedron]", "F": "2 Ni at 1.92 Å (138° apart) and 3 Cs (1 at 3.12 and 2 at 3.64 Å)"}, "shortest_distances_of_other_pairs_Å": {"Ni–Ni": 3.59}, "lowest_mixture_of_other_formulas": [{"formula": "NiF2", "space_group": "P4_2/mnm", "share_of_atoms": 0.5, "formation_energy_eV_per_atom": -2.309, "structure_is_from": "the Materials Project"}, {"formula": "Cs2NiF6", "space_group": "Fm-3m", "share_of_atoms": 0.5, "formation_energy_eV_per_atom": -2.425, "structure_is_from": "the Materials Project"}], "energy_above_that_mixture_meV_per_atom": 0}, "structure": {"origin_choice": 2, "cell": {"a": 10.156}, "sites": [["Cs", "8a", 0.125, 0.125, 0.125], ["Ni", "16d", 0.5, 0.5, 0.5], ["F", "48f", 0.4319, 0.125, 0.125]], "relaxed_in": "r²SCAN+U (U = 2.4 eV on Ni)", "before_relaxation": {"source": "a calculated one from the Materials Project", "space_group": "Imma", "cell": {"a": 7.202, "b": 7.491, "c": 10.159}, "sites": [["Cs", "4e", 0, 0.25, 0.6276], ["Ni", "4a", 0, 0, 0], ["Ni", "4c", 0.25, 0.25, 0.25], ["F", "4e", 0, 0.25, 0.3273], ["F", "4e", 0, 0.25, 0.9287], ["F", "16j", 0.1863, 0.0521, 0.1222]]}}, "notes_on_the_results": {"notes": ["The crystal's relaxation began in space group Imma with 18 atoms in the primitive cell, and ended within 0.03 Å of the higher symmetry of space group Fd-3m.", "Through its 6 F, Ni shares corners with 6 Ni (Ni–F–Ni 138°). That count leaves out Cs.", "No other structure of this formula was found to lie lower.", "Occupations of the d shells' natural orbitals, out of 1 for each spin, with U = 2.4 eV on Ni: Ni, majority 1.00 × 3, 0.89 × 2 and minority 1.00 × 3, 0.15, 0.14.", "The electrons with a U may settle in several states, and this is the lowest that a search found in this cell.", "Its electrons could fill whole bands, but these overlap the next by at least 0.80 eV.", "The crystal comes out as a metal with its U, which suits insulators: a U favours moments, and an order of charges or orbitals that would open a gap can be missed."]}, "run_times": {"relaxation_and_ground_state": ["r²SCAN+U single point, 9 runs (18 atoms): from 13 s (3×3×3 k-mesh, spin-polarised, light settings) to 29 s (48 k-points, spin-polarised) on 4 vCPUs (AMD EPYC), summing to 2.5 min.", "r²SCAN+U single point, 6 runs (spin-polarised): from 11 s (18 atoms, 5×5×5 k-mesh, light settings) to 50 s (36 atoms, 72 k-points) on 16 vCPUs (AMD EPYC), summing to 2.7 min.", "r²SCAN+U search for the lowest filling of the orbitals, 3 runs (spin-polarised, light settings): from 15 s (18 atoms, 2×2×2 k-mesh) to 3.1 min (36 atoms, 4 k-points) on 4 vCPUs (AMD EPYC), summing to 5.6 min.", "r²SCAN+U relaxation, 3 runs (spin-polarised): from 25 s (18 atoms, 7×7×7 k-mesh, 2 steps) to 2.5 min (36 atoms, 72 k-points, 10 steps) on 16 vCPUs (AMD EPYC), summing to 3.5 min.", "r²SCAN+U single point (36 atoms, 64 k-points, spin-polarised, light settings): 55 s on 16 vCPUs (AMD EPYC).", "r²SCAN+U single point, 2 runs (36 atoms, 24 k-points, spin-polarised): 23 to 26 s each on 16 vCPUs (AMD EPYC).", "r²SCAN+U relaxation (36 atoms, 72 k-points, spin-polarised, 13 steps): 3.2 min on 16 vCPUs (AMD EPYC).", "r²SCAN+U single point with band energies, 2 runs (18 atoms, 7×7×7 k-mesh, spin-polarised): 27 s (bands at 4 k-points) and 39 s (bands at 153 k-points) on 16 vCPUs (AMD EPYC).", "Together these used 3.8 vCPU-hours."]}}